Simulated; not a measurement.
{"formula": "CrUSe3", "space_group": "Pnma", "property": "Bader charges", "method": {"name": "r²SCAN, with Bader's analysis of the density", "program": "our DFT code", "known_error": "In our tests on over 100 crystals, our DFT code's and VASP's mean charges of an element differed by 0.01 e in the median, and by about 0.3 e at most, in perchlorates, where our DFT code's match a calculation with all the electrons."}, "notes": ["A Bader charge is not an oxidation state: in a salt it's usually smaller, and in an alloy it also counts how the atoms share the space.", "Our own script averages the atoms' charges, and gives any maximum of the density on a bond between two like atoms of a non-metal or metalloid to those atoms.", "Electrons between the atoms, as in an electride, count as an atom's unless the density has a maximum there.", "The values leave out spin–orbit coupling.", "The remaining notes are on the crystal's structure and ground state.", "A partly filled 5f shell has several states in r²SCAN, and a calculation can end in one that is up to 0.1 eV per atom above the lowest, with another gap and another ranking of the magnetic orders.", "The ground state's moments on uranium are the spins alone, without the orbital moments that spin–orbit coupling brings. The real moments on uranium, and their order, may be quite different, or they may vanish.", "r²SCAN puts the filled 5f levels of uranium too high and the empty ones too low, which can close a gap, and then makes its magnetic order unreliable.", "Without a U, r²SCAN can turn an insulating sulfide or selenide with moments into a metal, as r²SCAN did GaV₄S₈ in our tests, though most such metals had no gap in HSE06 either.", "r²SCAN can give a metal moments that are too large, or that the real one lacks, and can choose the wrong order."], "structure": {"cell": {"a": 7.429, "b": 9.467, "c": 6.463}, "sites": [["Cr", "4a", 0, 0, 0], ["U", "4c", 0.114, 0.25, 0.4439], ["Se", "4c", 0.4624, 0.25, 0.637], ["Se", "8d", 0.1799, 0.5563, 0.6661]], "relaxed_in": "r²SCAN", "starting_structure": "a calculated one from the Materials Project"}, "values": {"mean_charges_e": {"Cr": 1.17, "U": 1.94, "Se": -1.04}, "mean_basin_volumes_Å3": {"Cr": 11.3, "U": 20.7, "Se": 27.2}}, "ground_state": {"method": "r²SCAN", "program": "our DFT code", "energy_above_hull_meV_per_atom": 0, "magnetic_order": "ferromagnetic"}, "run_times": {"this_property": ["Our DFT code, r²SCAN single point with Bader charges (20 atoms, 200 k-points, spin-polarised): 1.9 min on 16 vCPUs (AMD EPYC)."]}}